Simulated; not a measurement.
{"formula": "Sr2Au3Zn5", "space_group": "P-4m2", "property": "orbital make-up of the electronic states", "method": {"name": "r²SCAN, with Löwdin's projections of the states", "program": "our DFT code", "known_error": "In our tests on 61 crystals, our DFT code and VASP agreed within 0.05 eV on a centre and 1 point on a share nine times in ten, but another choice of orbitals often changes a share by 10 to 60% of itself, and typically moves a centre by 0.1 eV, or by 0.3 for an early metal's d and 0.7 for a metal's p."}, "notes": ["Our DFT code projects the states on free atoms' orbitals, made orthogonal by Löwdin's method, and our own script averages over energy, so counts and shares are approximate.", "A shell's centre is the mean energy of the middle 80% of its filled states, over all its element's atoms, and its marks are the means around their 10% and 90% points. Its count includes its share of the bonds, so a formally empty shell has one too.", "In our tests against measurement (in arXiv:1505.05245 and arXiv:2007.11150), r²SCAN put the d states of Zn and Cd 1.6 to 3.2 eV too high.", "Energies are from the Fermi level, and states are counted down to −12 eV, or −17 for Zn 3d. A shell may have gaps between its marks, so its centre is a mean and needn't be a level. Weight in a distant band can pull a mark far out, and the centre too.", "Densities of states are of both spins, and are converged to about 5%, except beside narrow peaks and in dips. Those at the Fermi level are averaged over about 0.1 eV, so beside a steep edge they take in its tail.", "The empty d shell of Sr is projected on for the shares, and not for the counts.", "The d shell of Sr is wide enough to take in part of the neighbours' states, so its weight at the Fermi level can be too high.", "These states are calculated without spin–orbit coupling, which would split Au 5d."], "caution": "Some of these results are doubtful; see the notes after them.", "structure": {"cell": {"a": 4.256, "c": 11.574}, "sites": [["Sr", "2g", 0, 0.5, 0.251], ["Au", "1a", 0, 0, 0], ["Au", "2g", 0, 0.5, 0.847], ["Zn", "1b", 0.5, 0.5, 0], ["Zn", "1c", 0.5, 0.5, 0.5], ["Zn", "1d", 0, 0, 0.5], ["Zn", "2g", 0, 0.5, 0.6237]], "relaxed_in": "r²SCAN", "starting_structure": "a calculated one from the Alexandria database"}, "values": {"filled_shells": {"Au 5d": {"electrons_per_atom": 9.8, "centre_eV": -4.67, "lower_mark_eV": -5.9, "upper_mark_eV": -3.2}, "Zn 3d": {"electrons_per_atom": 10.0, "centre_eV": -7.41, "lower_mark_eV": -7.8, "upper_mark_eV": -6.9}}, "states_at_the_fermi_level_per_eV_per_atom": 0.4, "mean_states_per_eV_per_atom_in_ranges_from_the_fermi_level": {"−1.5 to 0 eV": 0.35, "−0.3 to 0 eV": 0.39, "0 to 0.3 eV": 0.38, "0 to 1.5 eV": 0.41}, "shares_at_the_fermi_level_percent": {"Sr 4d": 31, "Au 5d": 4, "Zn 3d": 1, "the rest": 65}, "states_at_the_fermi_level_per_eV_per_atom_of_its_element": {"Sr 4d": 0.62, "Au 5d": 0.053, "Zn 3d": 0.006}}, "ground_state": {"method": "r²SCAN", "program": "our DFT code", "energy_above_hull_meV_per_atom": 87, "magnetic_order": "none"}, "notes_on_the_results": {"notes": ["Within 1.5 eV of the Fermi level the density of states, per eV and atom and averaged over about 0.1 eV, is highest (0.44) at +0.50 eV. Within 1.5 eV of the Fermi level it is lowest (0.25) at the lower end of that range.", "The rest of the states lies in shells that aren't named, such as most elements' outer s, or in no orbital, as between the atoms. At the Fermi level it is so large that the named shells are a poor description. Most metals' empty p shells aren't projected on, so their neighbours' counts and shares take in part of that weight.", "The remaining notes are on the crystal's structure and ground state.", "Another structure of this formula, one from Alexandria in space group Ibam, lies 68 meV per atom below the crystal."]}, "run_times": {"this_property": ["Our DFT code, r²SCAN single point with density of states, 2 runs (10 atoms, 192 k-points, 1,536-point k-mesh for the density of states): 50 to 57 s each on 16 vCPUs (Intel Xeon).", "Of these, the runs added for the analysis of the shells (methods run: r²SCAN) used 15 vCPU-minutes.", "Of these, the runs added for the analysis of the Fermi level (methods run: r²SCAN) used 13 vCPU-minutes.", "A calculation may also rest on runs that weren't added for it."]}}